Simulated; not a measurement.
{"formula": "BiSbSe3", "space_group": "Pnma", "property": "point defect", "of": {"defect": "Te on Sb's site"}, "method": {"name": "HSE06 supercell at one k-point, with the atoms held where r²SCAN+rVV10 left them after a search in PBEsol, and corrected for its size", "program": "VASP 6.6.1, with our DFT code for the band gap and the permittivities, and pydefect 0.10.1 for the correction", "known_error": "Twenty donors' levels were 0.13 eV from measured ones on average, but the eight deeper than 0.1 eV were 0.3 off and the worst 1.2."}, "notes": ["Charges from +1 to −1 were calculated, in a supercell of 60 atoms whose images lie 11.6 Å apart. There, at one mean-value k-point, away from Γ, VASP relaxed eleven defect structures with PBEsol, and then, with r²SCAN+rVV10, the best at each charge that the defect held. A relaxation stops, often at its first step in the second functional, once it is predicted to gain under 4 meV more in the first or 8 meV in the second, and that gain is counted. One that runs out of steps may have up to 50 meV left. The size correction (after Kumagai and Oba) uses a static permittivity of 16 to 128 by axis.", "Only the nearest neighbours are listed, so longer bonds may be left out.", "The remaining notes are on the crystal's structure and ground state.", "The ground state's band edges weren't searched for again with spin–orbit coupling, so its gap with that may be too wide. The ground state's two gaps alone don't show whether spin–orbit coupling has inverted the bands.", "Without spin–orbit coupling, the gap in r²SCAN+rVV10 of a compound of Pb, Bi or Po can be far wider than the real one, as it is in PbTe and Bi₂Te₃.", "With spin–orbit coupling a gap in r²SCAN+rVV10 is usually too narrow, unless the bands are inverted, so it needn't be nearer the real one than the gap without."], "structure": {"cell": {"a": 11.902, "b": 4.065, "c": 11.578}, "sites": [["Bi", "4c", 0.0098, 0.25, 0.1671], ["Sb", "4c", 0.3517, 0.25, 0.9546], ["Se", "4c", 0.0543, 0.25, 0.6293], ["Se", "4c", 0.2105, 0.25, 0.3049], ["Se", "4c", 0.3728, 0.25, 0.5556]], "relaxed_in": "r²SCAN+rVV10", "starting_structure": "a calculated one from the Materials Project"}, "values": {"host_band_gap_eV": 1.34, "stable_charges": [1, -1], "transition_levels": [{"charges": "+1/-1", "above_valence_band_eV": 1.17, "below_conduction_band_eV": 0.16}]}, "ground_state": {"method": "r²SCAN+rVV10", "program": "our DFT code", "energy_above_hull_meV_per_atom": 5, "magnetic_order": "none"}, "notes_on_the_results": {"notes": ["VASP then ran HSE06 on three of the defect's structures and on the perfect cell, with the atoms held. Those are the states that were stable in r²SCAN or might become so, and the hybrid hasn't tested any other charge. The valence-band top is the perfect cell's highest level, moved by r²SCAN's step from its k-point to the true top, and the gap of 1.3 eV is HSE06's by our DFT code. These values leave out spin–orbit coupling, which narrows the ground state's gap by 0.29 eV.", "As the Fermi level rises through the gap, the defect's charge goes from +1 to −1. (+1/−1) lies 1.17 eV above the valence-band top and 0.16 eV below the conduction-band bottom. It takes more than one electron at once (negative U), and there the charge 0 lies 0.16 eV higher by a hydrogen-like estimate.", "Counting from the valence-band top, the study from r²SCAN+rVV10's energies, in the same gap, has (+1/−1) at 1.07 eV.", "At a charge of +1, it has 5 Se at 2.55 to 3.08 Å, where Sb had 5 Se at 2.60 to 3.08 Å. At a charge of −1, it has 4 Se at 2.66 to 3.08 Å, where Sb had 5 Se at 2.60 to 3.08 Å (of which 1 Se is now 3.40 Å away), and lies 0.3 Å off the site."]}, "run_times": {"this_property": ["Our DFT code, r²SCAN single point (20 atoms, 20 k-points): 20 s on 4 vCPUs (Intel Xeon 6975P-C).", "Our DFT code, r²SCAN single point (20 atoms, 84 k-points): 15 s on 16 vCPUs (AMD EPYC).", "Our DFT code, r²SCAN single point with band energies, 3 runs (20 atoms, 20 k-points): from 13 s (bands at 22 k-points) to 21 s (bands at 54 k-points) on 16 vCPUs (AMD EPYC), summing to 50 s.", "Our DFT code, r²SCAN single point with band energies, 3 runs (20 atoms): from 18 s (20 k-points, bands at 10 k-points) to 28 s (32 k-points, bands at 4 k-points) on 4 vCPUs, summing to 72 s.", "Our DFT code, HSE06 single point with band energies (20 atoms, 32 k-points, bands at 3 k-points): 4.4 min on 32 vCPUs (AMD EPYC).", "Our DFT code, r²SCAN DFPT Γ-point phonons, permittivity and Born charges with their ground state (20 atoms, 40 k-points, further k-points of its own for the field's response): 49 min on 4 vCPUs (AMD EPYC 7R43).", "pydefect, finite-size charge corrections, 13 runs: 2 to 4 s each on 4 vCPUs (AMD EPYC), summing to 41 s.", "Its runs, timed or not, include those on the perfect crystal, and the semilocal search for the defect's structures."]}}